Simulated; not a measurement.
{"formula": "C16H10AgF6N4O2Sb", "space_group": "P-1", "property": "refractive index and optical absorption", "method": {"name": "r²SCAN+rVV10 by independent particles, moved to HSE06's gap, without excitons, local fields, phonons or spin–orbit coupling", "program": "dft", "known_error": "In our tests on 54 crystals with direct gaps over 1.2 eV, it missed the refractive index measured below the gap by 3% on average, while Abbe numbers were about a quarter too high, and absorption near the edge was often only half the measured."}, "notes": ["Local fields would lower the index and the absorption most for light polarised perpendicular to its layers. In our tests on four layered semiconductors, that index less the one within the layers was 0.2 to 0.6 too high, so a large birefringence may be half the real one, and a small one many times too small or of the wrong sign. If p, d or f levels of Sb form a band edge, spin–orbit coupling mixes them, which can brighten a weak or forbidden transition, though not one that parity forbids, and can shrink the spread between polarisations.", "The onsets share the error of HSE06's gap. In our tests on 80 compounds of Cu or Ag, HSE06 missed the measured gap by 0.35 eV on average, and was usually too narrow.", "The remaining notes are on the crystal's structure and ground state.", "r²SCAN+rVV10 puts Cu's and Ag's filled d levels too high, so such a compound's gap is typically 0.6 to 1.1 eV too narrow, and can close."], "caution": "The crystal's structure or ground state is in some doubt; see the notes after the results.", "values": {"refractive_index_at_long_wavelengths": 1.73, "electronic_permittivity": 3.0, "refractive_index_at_589_nm": 1.79, "refractive_index_at_589_nm_by_polarisation": {"at 16° from a": 1.51, "at 37° from c": 1.86, "at 23° from b": 1.96}, "birefringence_at_long_wavelengths": 0.388, "birefringence_at_589_nm": 0.451, "abbe_number": 18, "onset_of_direct_absorption_at_1_per_μm_eV": 3.95, "onset_above_band_gap_eV": 0.01, "onset_of_direct_absorption_at_10_per_μm_eV": 4.22, "direct_absorption_at_589_nm_per_μm": 0, "efficiency_of_an_ideal_solar_cell_0.5_μm_thick_by_direct_absorption_percent": 0.0}, "structure": {"cell": {"a": 8.068, "b": 10.162, "c": 13.116, "alpha": 98.14, "beta": 107.78, "gamma": 108.43}, "sites": [["Ag", "2i", 0.1186, 0.1883, 0.0079], ["Sb", "2i", 0.5112, 0.9128, 0.7264], ["C", "2i", 0.0276, 0.158, 0.6215], ["C", "2i", 0.0319, 0.197, 0.2377], ["C", "2i", 0.0717, 0.4323, 0.205], ["C", "2i", 0.0756, 0.0246, 0.7656], ["C", "2i", 0.077, 0.2858, 0.5904], ["C", "2i", 0.119, 0.6609, 0.1625], ["C", "2i", 0.1119, 0.3516, 0.2797], ["C", "2i", 0.1282, 0.1528, 0.7274], ["C", "2i", 0.1583, 0.5819, 0.2414], ["C", "2i", 0.227, 0.4077, 0.663], ["C", "2i", 0.2325, 0.4202, 0.39], ["C", "2i", 0.28, 0.6516, 0.3517], ["C", "2i", 0.2814, 0.2736, 0.8014], ["C", "2i", 0.3144, 0.5693, 0.4255], ["C", "2i", 0.3298, 0.4002, 0.7682], ["C", "2i", 0.49, 0.5217, 0.8413], ["O", "2i", 0.0048, 0.109, 0.3047], ["O", "2i", 0.3814, 0.7511, 0.9921], ["N", "2i", 0.0237, 0.8756, 0.8647], ["N", "2i", 0.0854, 0.7203, 0.0949], ["N", "2i", 0.094, 0.0188, 0.8668], ["N", "2i", 0.3774, 0.3804, 0.1005], ["H", "2i", 0.0268, 0.6198, 0.8797], ["H", "2i", -0.0057, 0.2894, 0.5093], ["H", "2i", 0.0925, 0.9356, 0.435], ["H", "2i", 0.2642, 0.3561, 0.4469], ["H", "2i", 0.2666, 0.5083, 0.6403], ["H", "2i", 0.3434, 0.7679, 0.3785], ["H", "2i", 0.3385, 0.8114, 1.0325], ["H", "2i", 0.3663, 0.2678, 0.8815], ["H", "2i", 0.4063, 0.6224, 0.5113], ["H", "2i", 0.3874, 0.7883, -0.071], ["F", "2i", 0.3215, 0.8083, 0.7748], ["F", "2i", 0.2988, 0.9872, 0.322], ["F", "2i", 0.3287, 0.8584, 0.5811], ["F", "2i", 0.3125, 0.0364, 0.1263], ["F", "2i", 0.4637, 0.0809, 0.7593], ["F", "2i", 0.4408, 0.256, 0.3082]], "relaxed_in": "r²SCAN+rVV10", "starting_structure": "a measured one from the Crystallography Open Database"}, "ground_state": {"method": "r²SCAN+rVV10", "program": "dft", "energy_above_hull_meV_per_atom": 275, "magnetic_order": "none"}, "notes_on_the_results": {"notes": ["Every transition is moved up by 1.02 eV, which makes the least direct gap 3.94 eV, as in HSE06. That is also its band gap.", "The transition across r²SCAN+rVV10's least direct gap, at Γ, is weak: its Kane energy 2|p|²/m is 0.04 eV, as a mean over polarisations. That is summed over the 2 transitions within about 0.03 eV of the lowest. The first transition at that point whose mean Kane energy is 1 eV or more lies 0.45 eV higher.", "Some polarisation reaches 1 per μm at 3.94 eV, and at 4.18 eV all of them do, a spread of 0.25 eV. The first polarisation lies at 37° from b and the last at 28° from a, 75° apart.", "Up to 11 eV, the mean ε₂, smoothed by 0.1 eV, has peaks of 3.3 at 4.8 eV, 2.8 at 5.7 eV, 1.5 at 7.7 eV and 1.8 at 9.4 eV.", "The remaining notes are on the crystal's structure and ground state.", "The crystal's relaxation moved far from the starting structure.", "Its volume ends 6% smaller than in the measured structure from which it began. The calculation leaves out thermal and zero-point expansion."]}, "run_times": {"this_property": ["HSE06 single point with band energies (80 atoms, 6 k-points, bands at 6 k-points): 48 s on 32 vCPUs (AMD EPYC).", "r²SCAN+rVV10 single point with independent-particle optics (80 atoms, 18 k-points, 394 bands, k·p interpolation between the k-points): 87 s on 16 vCPUs (AMD EPYC).", "r²SCAN+rVV10 single point with independent-particle optics (80 atoms, 18 k-points, 1 k-point for the optics, 117 empty bands): 54 s on 16 vCPUs (AMD EPYC).", "Together these used 63 vCPU-minutes."]}}